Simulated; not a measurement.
{"formula": "C7H9N2NaO6", "space_group": "P-1", "property": "effective masses", "method": {"name": "r²SCAN+rVV10 without spin–orbit coupling or phonons, as the bare bands' conductivity masses, averaged over each edge's carriers at 300 K", "program": "The DFT code and BoltzTraP2 26.3.1"}, "notes": ["A carrier's mass is the harmonic mean over directions.", "The distance to the next band is the least at one k-point, among the states within 0.1 eV of the edge.", "A density-of-states mass gives the effective density of states at 300 K, and can lie under the conductivity mass where a band isn't parabolic.", "Values are capped at 50 mₑ. A heavier mass is only rough, and the interpolation's noise can make it far too light.", "Coordinates of k are in the reciprocal axes of the conventional cell.", "The remaining notes are on the crystal's structure and ground state.", "The gap in r²SCAN+rVV10 is typically 20 to 30% too narrow, by our tests."], "caution": "Some of these results are doubtful; see the notes after them.", "values": {"electron_mass_mₑ": 48, "electron_masses_by_direction_mₑ": {"at 4° from a": 20, "at 16° from the normal to the ac plane": "over 50", "normal to the ab plane": "over 50"}, "electron_mass_within_layers_mₑ": 38, "electron_density_of_states_mass_mₑ": 20, "effective_density_of_conduction_states_at_300_K_per_cm3": 2.2e+21, "conduction_bottom_at": "zone-boundary point k = (0, 0.5, 0.5)", "distance_to_the_next_conduction_band_eV": 0.09, "hole_mass_mₑ": 5.0, "hole_masses_by_direction_mₑ": {"along a": 1.7, "at 7° from the normal to the ac plane": "over 50", "at 8° from the normal to the ab plane": "over 50"}, "hole_mass_within_layers_mₑ": 3.4, "hole_density_of_states_mass_mₑ": 8.1, "effective_density_of_valence_states_at_300_K_per_cm3": 5.8e+20, "valence_top_at": "zone-boundary point k = (0, 0.5, 0)", "distance_to_the_next_valence_band_eV": 0.62}, "structure": {"cell": {"a": 6.45, "b": 6.84, "c": 11.637, "alpha": 74.85, "beta": 85.62, "gamma": 66.86}, "sites": [["Na", "2i", 0.2262, 0.0805, 0.4406], ["C", "2i", 0.2091, 0.2002, 0.9507], ["C", "2i", 0.2291, 0.0363, 0.053], ["C", "2i", 0.2475, 0.1495, 0.8397], ["C", "2i", 0.2831, 0.8182, 0.0526], ["C", "2i", 0.3053, 0.9286, 0.8367], ["C", "2i", 0.3182, 0.7702, 0.9429], ["C", "2i", 0.3674, 0.8538, 0.7242], ["O", "2i", 0.1376, 0.2894, 0.1668], ["O", "2i", 0.163, 0.7546, 0.5199], ["O", "2i", 0.2118, 0.95, 0.2582], ["O", "2i", 0.2106, 0.4521, 0.3957], ["O", "2i", 0.3972, 0.6568, 0.7291], ["O", "2i", 0.3944, 0.985, 0.6314], ["N", "2i", 0.1903, 0.0962, 0.1665], ["N", "2i", 0.222, 0.3156, 0.7387], ["H", "2i", 0.0799, 0.535, 0.3407], ["H", "2i", 0.1628, 0.3678, 0.9557], ["H", "2i", 0.1914, 0.6388, 0.4785], ["H", "2i", 0.2659, 0.6922, 0.5892], ["H", "2i", 0.2468, 0.4468, 0.7506], ["H", "2i", 0.2988, 0.6935, 0.1345], ["H", "2i", 0.3004, 0.2579, 0.668], ["H", "2i", 0.3448, 0.435, 0.347], ["H", "2i", 0.3602, 0.6041, 0.9363]], "relaxed_in": "r²SCAN+rVV10", "starting_structure": "a measured one from the Crystallography Open Database"}, "ground_state": {"method": "r²SCAN+rVV10", "program": "dft", "energy_above_hull_meV_per_atom": 259, "magnetic_order": "none"}, "notes_on_the_results": {"notes": ["The conduction band comes within 0.02 eV of its bottom at the zone-boundary point k = (0, 0.5, 0) too.", "Electrons, whose edge lies at the zone-boundary point k = (0, 0.5, 0.5): 19.6 mₑ at 4° from a, 95 at 16° from the normal to the ac plane and 2300 normal to the ab plane, with a harmonic mean of 48.4. Within the layers the mass runs from 19.7 mₑ along a to 850 at 5° from c, with a harmonic mean of 38.5, or 28.3 with the heavier counted as 50. Their band comes within 0.02 eV of that edge at the zone-boundary point k = (0, 0.5, 0), where the gap counts as direct. Their density-of-states mass, with all bands and valleys, is 19.8 mₑ. At the edge's own wavevector, the next band lies 0.31 eV higher. Among the states within 0.1 eV of the edge, that vertical distance falls to about 0.09 eV.", "Holes, whose edge lies at the zone-boundary point k = (0, 0.5, 0): 1.69 mₑ along a, 150 at 7° from the normal to the ac plane and 730 at 8° from the normal to the ab plane, with a harmonic mean of 5.01. Within the layers the mass runs from 1.69 mₑ along a to 690 at 5° from c, with a harmonic mean of 3.38, or 3.28 with the heavier counted as 50. Their density-of-states mass, with all bands and valleys, is 8.15 mₑ. At the edge's own wavevector, the next band lies 0.81 eV lower. Among the states within 0.1 eV of the edge, that vertical distance falls to about 0.62 eV.", "The remaining notes are on the crystal's structure and ground state.", "Its volume ends 5% smaller than in the measured structure from which it began. The calculation leaves out thermal and zero-point expansion."], "on_the_method": {"known_error": "We have no test on bands as narrow as its electrons' and holes', whose masses depend strongly on the functional, and whose real carriers often hop as small polarons."}}, "run_times": {"this_property": ["r²SCAN+rVV10 single point with band energies, 5 runs (50 atoms, 24 k-points): from 6 s (bands at 1 k-point) to 35 s (bands at 320 k-points) on 16 vCPUs (AMD EPYC), summing to 2.1 min.", "BoltzTraP2, band interpolation and Boltzmann transport (50 atoms, 4 bands, 331 irreducible k-points): 2 s on 4 vCPUs (Intel Xeon).", "Together these used 33 vCPU-minutes."]}}